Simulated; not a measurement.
{"formula": "Ag2ScInO4", "space_group": "P-3m1", "property": "point defect", "of": {"defect": "In on Ag's site"}, "method": {"name": "r²SCAN supercell at one k-point, searched from several starting structures in PBEsol, relaxed in VASP, given its energies by single points in our DFT code, corrected for its size, and set against HSE06's band edges", "program": "VASP 6.6.1 for the supercells' structures, with our DFT code for their energies, our DFT code for the band edges and the permittivity, and pydefect 0.10.1 for the correction", "known_error": "This sort of defect wasn't checked systematically, but donors' levels deeper than 0.1 eV were 0.4 eV from measured ones on average, and anion vacancies' 0.6 eV; formation energies were 0.5 eV off for Schottky and Frenkel pairs, nearly all in halides, and a like calculation of neutral oxygen vacancies was 0.8 eV off. All those tests but the oxygen vacancies' had VASP's energies for the supercells, and not our DFT code's. The cells weren't relaxed again in our DFT code, which would usually change the energies only slightly. A capture's relaxation and emission peak are more sensitive to that."}, "notes": ["Charges from +2 to 0 were calculated, in a supercell of 72 atoms whose images lie 9.7 Å apart. There, at one mean-value k-point, away from Γ, VASP relaxed nine defect structures with PBEsol, and then, with r²SCAN, the best at each charge that the defect held. A relaxation stops, often at its first step in the second functional, once it is predicted to gain under 4 meV more in the first or 8 meV in the second, and that gain is counted. One that runs out of steps may have up to 50 meV left. The size correction (after Kumagai and Oba) uses a static permittivity of 7.9 to 11.8 by axis.", "Only the nearest neighbours are listed, so longer bonds may be left out.", "The remaining notes are on the crystal's structure and ground state.", "r²SCAN puts Cu's and Ag's filled d levels too high, so such a compound's gap is typically 0.8 to 1.5 eV too narrow, and can close."], "caution": "Some of these results are doubtful; see the notes after them.", "structure": {"cell": {"a": 3.243, "c": 12.524}, "sites": [["Ag", "2d", "1/3", "2/3", 0.246], ["Sc", "1a", 0, 0, 0], ["In", "1b", 0, 0, 0.5], ["O", "2d", "1/3", "2/3", 0.0805], ["O", "2d", "1/3", "2/3", 0.4126]], "relaxed_in": "r²SCAN", "starting_structure": "a calculated one from the Open Quantum Materials Database"}, "values": {"host_band_gap_eV": 2.18, "stable_charges": [2, 1, 0], "further_charges_may_be_stable": true, "transition_levels": [{"charges": "+2/+1", "above_valence_band_eV": 1.08, "below_conduction_band_eV": 1.09}, {"charges": "+1/0", "above_valence_band_eV": 1.45, "below_conduction_band_eV": 0.72}], "formation_energy_with_fermi_level_at_valence_band_top_eV": {"+2": 0.79, "+1": 1.87, "0": 3.33}, "formation_energy_with_fermi_level_in_mid_gap_eV": 2.96, "growth_for_these_energies": {"chemical_potentials_from_elements_at_0_K_eV": {"In": -3.59, "Ag": 0.0}, "in_equilibrium_with": ["elemental Ag", "solid AgInO₂ from the Materials Project", "solid In₂O₃ from the Materials Project"]}, "unpaired_electrons": {"+2": 0, "+1": 1, "0": 0}, "capture_of_a_carrier": {"charge_before": 2, "captures": "electron", "zero_phonon_line_eV": 1.09, "relaxation_energy_eV": 0.38, "mean_phonon_energy_meV": 64, "huang_rhys_factor": null, "classical_barrier_to_nonradiative_capture_eV": 0.34, "emission_peak_if_radiative_eV": 0.72, "emission_width_at_300_K_eV": 0.4}}, "ground_state": {"method": "r²SCAN", "program": "our DFT code", "energy_above_hull_meV_per_atom": 3, "magnetic_order": "none"}, "notes_on_the_results": {"notes": ["Aligned by the mean electrostatic potential, HSE06's valence-band top lies 0.64 eV below r²SCAN's, and its conduction-band bottom 0.29 eV above r²SCAN's, whose gap is 1.26 eV with the supercell's settings. Unless it is said below, a deep level stays put while those edges move, so its depth changes by that edge's shift.", "The formation energies and levels are from single points in our DFT code with r²SCAN, at the same k-point, on the structures that VASP relaxed: the perfect cell's and the defect's at charges of +2, +1 and 0. The elements' energies are our DFT code's too, as the chemical potentials are. The structures, the spins, the orbitals that decide which states count and the relaxation that follows a capture are VASP's. So are r²SCAN's own gap and band edges above.", "At a charge of +2, it has 2 O at 2.00 to 2.03 Å, where Ag had 2 O at 2.08 Å, and lies 0.5 Å off the site. At a charge of +1, with one unpaired electron and 47% of the atoms' spin on one In and two O, it has 2 O at 2.10 to 2.13 Å, where Ag had 2 O at 2.08 Å, and lies 0.6 Å off the site. At a charge of 0, it has 2 O at 2.22 Å, where Ag had 2 O at 2.08 Å, and lies 0.5 Å off the site.", "By these energies the crystal can't form from O₂ at 1000 K and 1 bar (−1.10 eV for O), so, of the growths that its competing phases allow, the one that needs the least of that gas is taken, whether or not it is the best. These energies put the crystal 3 meV per atom above its competing phases of other formulas, which is within the functional's error, so it is taken as level with them, which narrows the chemical potentials' range or fixes them.", "At a charge of +2 the defect can capture an electron from the conduction-band bottom, which frees 1.09 eV. The atoms then move, and give 0.38 eV to phonons, so the emission peaks at 0.72 eV. Of that relaxation, 0.14 eV is the correction for the cell's size, mostly for the ions' polarisation beyond it. The motion and its forces are only those within the cell. By the forces that set off that motion, the phonons' mean energy is 64 meV, and so the Huang–Rhys factor is 5.9. That makes the band 0.36 eV wide at half its height in the cold, and 0.40 eV at 300 K. The two states' parabolas cross 0.34 eV up, which is the classical barrier to capture without light. Any error in HSE06's gap passes into these energies. Stiff modes rule the phonons' mean energy, and far softer ones may rule the atoms' motion, so that Huang–Rhys factor can't be trusted. In our tests in GaN, this method's emission peaks were 0.15 to 0.9 eV too low.", "No run was made at a negative charge, since the search stops where PBEsol shows no level of the defect's own for more electrons, so such a state isn't ruled out."]}, "run_times": {"this_property": ["Our DFT code, r²SCAN single point (8 atoms, 98 k-points): 7 s on 4 vCPUs (Intel Xeon).", "Our DFT code, HSE06 single point with band energies (8 atoms, 225 k-points, bands at 2 k-points): 63 s on 16 vCPUs (AMD EPYC).", "Our DFT code, r²SCAN single point with band energies (8 atoms, 225 k-points, bands at 4 k-points): 7 s on 4 vCPUs (Intel Xeon).", "Our DFT code, r²SCAN DFPT Γ-point phonons, permittivity and Born charges with their ground state (8 atoms, 225 k-points, further k-points of its own for the field's response): 25 s on 16 vCPUs (AMD EPYC).", "pydefect, finite-size charge corrections, 9 runs: 2 to 3 s each on 4 vCPUs (Intel Xeon), summing to 21 s.", "Our DFT code, r²SCAN single point, 4 runs (72 atoms, 1 k-point): from 30 s to 94 s (spin-polarised, charged cell) on 4 vCPUs (Intel Xeon), summing to 3.6 min.", "Its runs, timed or not, include those on the perfect crystal, and any on an element, but not those behind its hull of competing phases."]}}